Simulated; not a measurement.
{"material": "amorphous Zr₀.₇Ti₀.₃O₁.₄₅N₀.₃₆ on Si", "family": "amorphous insulators on silicon, germanium and other cubic channels", "design": {"channel": "Si", "host": "Zr", "guest": "Ti", "share": 0.3, "nitrogen": 0.2}, "what": "one cell of amorphous Zr₀.₇Ti₀.₃O₁.₄₅N₀.₃₆", "formula": "Ti11Zr26N14O53", "method": "Quenched from the melt with the learned potential PET-MAD, which also gave the vibrations, and relaxed with its cell in r²SCAN (our DFT code). The gap with vibrations is from one snapshot, so its difference from the gap at rest is noisy. A gap is at Γ. It passes over one filled level for every 20 anions, and up to as many empty ones that are spread over fewer than ten atoms. The optical permittivity is from r²SCAN in VASP.", "check_against_measurements": {"summary": "This method failed its check, against internal photoemission from one group on 12 channels and photoemission from seven groups on silicon. Between channels, a change in the insulator's conduction edge over the channel's valence edge was 0.68 eV off (root mean square), where 0.5 was allowed and predicting no change gives 0.70. A change of insulator was 0.69 eV off for electrons, against 0.64, and 0.87 for holes, against 0.92. Without silica, both were about twice as far off as predicting no change. Against internal photoemission, the conduction edges of insulators other than silica lay 0.5 eV too low on silicon, on average, and 0.5 eV too high on germanium. Barriers for holes were 0.7 eV too high on average, and Al₂O₃'s and HfO₂'s on silicon 0.9 to 2.3 eV too high. Nine of the alloy channels weren't compared, SiGe among them. The channel's gap, which the barrier for electrons subtracts, is unchecked, as are the density, the permittivity and the bonds.", "properties": {}}, "caveats": ["By our own rule, a cell is partly crystallised if its cations' strongest Bragg peak is over half a perfect crystal's. Glassy ones have 0.15 to 0.4 of it, and some lie between.", "The hybrid's gaps of these glasses can miss those of real films by about 2 eV either way. Silica's is 9.9 eV against a measured 8.9 (Afanas'ev and Stesmans, 2000)."], "quench_ps": 13.8, "partly_crystallised": false, "density_g_cm3": 4.901, "optical_permittivity_zz": 5.459, "gap_ev": {"r2scan": 2.919, "hse06": 3.809, "dielectric_dependent_pbe0": 4.001, "dielectric_dependent_pbe0_with_vibrations": 3.956}, "cations": {"Ti": {"anions_around": 5.182, "median_bond_angstrom": 1.943}, "Zr": {"anions_around": 6.346, "median_bond_angstrom": 2.151}}, "largest_force_left_ev_angstrom": 0.052, "structure_from_learned_potential": {"lattice_angstrom": [[11.009, 0.0, 0.0], [0.0, 11.009, 0.0], [0.0, 0.0, 11.009]], "sites_fractional": [["O", 0.1421, 0.5957, 0.4314], ["Ti", 0.9944, 0.7715, 0.2804], ["Zr", 0.3287, 0.9102, 0.8267], ["Zr", 0.9779, 0.5583, 0.5096], ["O", 0.4926, 0.9519, 0.745], ["O", 0.806, 0.8231, 0.7276], ["O", 0.9391, 0.4943, 0.3294], ["Ti", 0.1892, 0.9434, 0.283], ["Ti", 0.1204, 0.6966, 0.7912], ["Zr", 0.2642, 0.4477, 0.9774], ["O", 0.6634, 0.0236, 0.3733], ["N", 0.838, 0.2205, 0.0506], ["Zr", 0.288, 0.2146, 0.4374], ["Zr", 0.1917, 0.7567, 0.0685], ["O", 0.8943, 0.2024, 0.3503], ["O", 0.8308, 0.5995, 0.6444], ["O", 0.8121, 0.9823, 0.1517], ["O", 0.7809, 0.7056, 0.0136], ["Zr", 0.2706, 0.6868, 0.5322], ["O", 0.0615, 0.1243, 0.1432], ["Zr", 0.4902, 0.6137, 0.8845], ["Ti", 0.806, 0.7705, 0.5643], ["O", 0.3264, 0.2793, 0.6147], ["O", 0.5662, 0.3437, 0.0324], ["N", 0.8235, 0.0219, 0.8764], ["Zr", 0.735, 0.3707, 0.9603], ["O", 0.0771, 0.1016, 0.8551], ["Zr", 0.7846, 0.3774, 0.3266], ["O", 0.163, 0.8663, 0.9132], ["Zr", 0.5411, 0.1571, 0.3092], ["N", 0.3696, 0.4903, 0.8109], ["O", 0.9078, 0.3849, 0.5402], ["Zr", 0.9909, 0.9349, 0.8411], ["N", 0.6737, 0.0736, 0.6627], ["O", 0.7024, 0.2668, 0.4776], ["N", 0.594, 0.8057, 0.2072], ["O", 0.3913, 0.222, 0.8281], ["Zr", 0.2034, 0.2069, 0.7616], ["O", 0.2903, 0.0484, 0.7119], ["O", 0.5629, 0.1057, 0.1173], ["N", 0.6388, 0.1761, 0.8936], ["Zr", 0.4698, 0.4189, 0.1793], ["Zr", 0.0234, 0.2541, 0.0232], ["O", 0.6554, 0.5215, 0.8782], ["O", 0.0767, 0.8743, 0.1521], ["O", 0.3491, 0.2943, 0.051], ["Ti", 0.7352, 0.8253, 0.1222], ["O", 0.6594, 0.7583, 0.4917], ["O", 0.9309, 0.1245, 0.59], ["Ti", 0.7648, 0.1604, 0.782], ["O", 0.5582, 0.3064, 0.6667], ["N", 0.0788, 0.6516, 0.1881], ["Zr", 0.4769, 0.1361, 0.6723], ["N", 0.0483, 0.4086, 0.1185], ["O", 0.4016, 0.7859, 0.957], ["O", 0.9389, 0.73, 0.4567], ["O", 0.4386, 0.5468, 0.0389], ["N", 0.1309, 0.344, 0.8825], ["O", 0.1806, 0.618, 0.9361], ["Zr", 0.5378, 0.5956, 0.4651], ["N", 0.3703, 0.5343, 0.5356], ["O", 0.8498, 0.924, 0.521], ["O", 0.4494, 0.9901, 0.2769], ["O", 0.4004, 0.284, 0.308], ["O", 0.1358, 0.3294, 0.4042], ["Zr", 0.132, 0.4752, 0.2698], ["Zr", 0.6611, 0.917, 0.8059], ["Zr", 0.042, 0.9629, 0.5228], ["Zr", 0.712, 0.4024, 0.6147], ["N", 0.0065, 0.9624, 0.336], ["O", 0.9728, 0.7439, 0.8707], ["Ti", 0.7312, 0.0918, 0.0241], ["Zr", 0.7678, 0.0964, 0.506], ["O", 0.2847, 0.4799, 0.1786], ["Ti", 0.4226, 0.43, 0.6645], ["O", 0.5183, 0.5411, 0.2982], ["Ti", 0.4699, 0.2016, 0.9772], ["O", 0.5763, 0.528, 0.6408], ["O", 0.2728, 0.7563, 0.7118], ["O", 0.1426, 0.1194, 0.5218], ["Ti", 0.9354, 0.0774, 0.2334], ["O", 0.6375, 0.9147, 0.9951], ["O", 0.4257, 0.7562, 0.4503], ["Zr", 0.9169, 0.5589, 0.1027], ["N", 0.8976, 0.4999, 0.9222], ["O", 0.2407, 0.0896, 0.308], ["O", 0.0561, 0.8731, 0.6834], ["O", 0.4528, 0.1205, 0.4857], ["O", 0.0861, 0.3037, 0.6547], ["O", 0.3884, 0.0308, 0.9695], ["Zr", 0.551, 0.8718, 0.3693], ["O", 0.1882, 0.8576, 0.4342], ["O", 0.6277, 0.307, 0.2554], ["O", 0.3037, 0.8473, 0.1801], ["Zr", 0.7922, 0.6521, 0.8369], ["Zr", 0.4676, 0.922, 0.0977], ["Ti", 0.0194, 0.2528, 0.5114], ["N", 0.817, 0.326, 0.7683], ["N", 0.0771, 0.5781, 0.6832], ["O", 0.776, 0.4542, 0.1456], ["O", 0.6176, 0.7377, 0.8148], ["O", 0.8508, 0.7348, 0.2228], ["O", 0.7104, 0.4974, 0.4448], ["Zr", 0.9924, 0.4246, 0.775]]}, "structure_after_r2scan": {"lattice_angstrom": [[11.017, -0.145, 0.039], [-0.145, 11.043, -0.022], [0.039, -0.022, 10.981]], "sites_fractional": [["O", 0.1396, 0.5923, 0.4349], ["Ti", 0.9976, 0.772, 0.2758], ["Zr", 0.3285, 0.9111, 0.8269], ["Zr", 0.971, 0.5579, 0.5078], ["O", 0.4933, 0.9517, 0.7456], ["O", 0.8058, 0.8225, 0.7271], ["O", 0.9389, 0.4963, 0.3237], ["Ti", 0.1986, 0.9391, 0.2894], ["Ti", 0.1177, 0.6995, 0.794], ["Zr", 0.259, 0.4487, 0.9867], ["O", 0.664, 0.0183, 0.3771], ["N", 0.8387, 0.2256, 0.0436], ["Zr", 0.2901, 0.2174, 0.438], ["Zr", 0.1989, 0.761, 0.0656], ["O", 0.8926, 0.1944, 0.3476], ["O", 0.8276, 0.6005, 0.6387], ["O", 0.8148, 0.9835, 0.149], ["O", 0.7671, 0.7052, 0.0086], ["Zr", 0.2692, 0.6814, 0.5378], ["O", 0.0615, 0.1259, 0.1438], ["Zr", 0.4896, 0.6134, 0.8898], ["Ti", 0.8062, 0.7703, 0.5609], ["O", 0.3259, 0.2818, 0.616], ["O", 0.5637, 0.347, 0.0314], ["N", 0.8209, 0.0232, 0.8762], ["Zr", 0.7326, 0.3733, 0.9588], ["O", 0.0748, 0.1011, 0.8517], ["Zr", 0.7861, 0.3743, 0.3246], ["O", 0.1611, 0.8689, 0.913], ["Zr", 0.5495, 0.1602, 0.318], ["N", 0.3695, 0.4918, 0.8136], ["O", 0.9014, 0.3785, 0.524], ["Zr", 0.9868, 0.9348, 0.842], ["N", 0.6753, 0.0758, 0.6634], ["O", 0.6935, 0.2563, 0.4681], ["N", 0.5929, 0.8079, 0.207], ["O", 0.3916, 0.2229, 0.8274], ["Zr", 0.2009, 0.2081, 0.7541], ["O", 0.2922, 0.0493, 0.7145], ["O", 0.5688, 0.1067, 0.1218], ["N", 0.6385, 0.1781, 0.8954], ["Zr", 0.4697, 0.4166, 0.1808], ["Zr", 0.025, 0.2519, 0.0236], ["O", 0.652, 0.5202, 0.8766], ["O", 0.0864, 0.8755, 0.154], ["O", 0.3463, 0.295, 0.0486], ["Ti", 0.7338, 0.8243, 0.1198], ["O", 0.6596, 0.7578, 0.4886], ["O", 0.9344, 0.1243, 0.5883], ["Ti", 0.7657, 0.162, 0.7834], ["O", 0.5575, 0.3047, 0.6668], ["N", 0.0855, 0.6536, 0.1884], ["Zr", 0.4764, 0.1343, 0.674], ["N", 0.0529, 0.4133, 0.1106], ["O", 0.3938, 0.7881, 0.9615], ["O", 0.9349, 0.7267, 0.4499], ["O", 0.4333, 0.548, 0.0447], ["N", 0.1325, 0.3418, 0.8806], ["O", 0.1773, 0.6182, 0.9354], ["Zr", 0.5389, 0.5944, 0.4659], ["N", 0.3695, 0.5316, 0.5396], ["O", 0.8538, 0.9236, 0.5202], ["O", 0.4507, 0.9925, 0.2824], ["O", 0.4061, 0.2793, 0.3081], ["O", 0.1369, 0.3257, 0.3997], ["Zr", 0.13, 0.476, 0.2708], ["Zr", 0.6608, 0.9148, 0.8053], ["Zr", 0.0478, 0.9649, 0.5264], ["Zr", 0.7095, 0.3972, 0.61], ["N", 0.0121, 0.9577, 0.3388], ["O", 0.9692, 0.7456, 0.8765], ["Ti", 0.7312, 0.0943, 0.0265], ["Zr", 0.7713, 0.093, 0.5054], ["O", 0.2852, 0.4707, 0.1868], ["Ti", 0.4233, 0.4301, 0.6673], ["O", 0.5179, 0.5414, 0.299], ["Ti", 0.4671, 0.203, 0.9758], ["O", 0.5784, 0.524, 0.6375], ["O", 0.2699, 0.7587, 0.7139], ["O", 0.1473, 0.1247, 0.534], ["Ti", 0.9402, 0.0693, 0.2371], ["O", 0.637, 0.9153, 0.9953], ["O", 0.4244, 0.7512, 0.4546], ["Zr", 0.919, 0.5625, 0.0994], ["N", 0.8942, 0.5056, 0.9189], ["O", 0.2391, 0.0892, 0.3136], ["O", 0.0534, 0.8731, 0.6842], ["O", 0.4505, 0.1224, 0.489], ["O", 0.0828, 0.3134, 0.652], ["O", 0.3912, 0.0328, 0.9717], ["Zr", 0.5459, 0.8702, 0.3706], ["O", 0.1913, 0.8583, 0.4418], ["O", 0.6288, 0.3113, 0.252], ["O", 0.31, 0.8466, 0.185], ["Zr", 0.7896, 0.6524, 0.834], ["Zr", 0.4708, 0.9272, 0.1012], ["Ti", 0.0202, 0.255, 0.5111], ["N", 0.8189, 0.3293, 0.7622], ["N", 0.0723, 0.5831, 0.6831], ["O", 0.7804, 0.4538, 0.1418], ["O", 0.6132, 0.7369, 0.8112], ["O", 0.8561, 0.7333, 0.2101], ["O", 0.7095, 0.4923, 0.4413], ["Zr", 0.9966, 0.4279, 0.7804]]}, "run_times": ["r²SCAN and HSE06 on the channel's crystal in our DFT code (8 atoms): 26 s on 16 vCPUs (Intel Xeon).", "melt, quench and vibrations of the glass with PET-MAD, 6 runs (104 atoms): 1,707 to 2,319 s each on 4 vCPUs (AMD EPYC).", "r²SCAN relaxation of the glass in our DFT code, 6 runs (104 atoms): 176 to 435 s each on 16 vCPUs (AMD EPYC, Intel Xeon).", "levels of the glass in our DFT code, once with HSE06 and twice with dielectric-dependent PBE0, 6 runs (104 atoms): 239 to 404 s each on 16 vCPUs (AMD EPYC, Intel Xeon).", "melt and quench of the insulator on the channel with PET-MAD, 10 runs (215 atoms): 553 to 1,482 s each on 16 vCPUs (AMD EPYC, Intel Xeon).", "r²SCAN relaxation of the stack in our DFT code, 10 runs (215 atoms): 117 to 419 s each on 16 vCPUs (AMD EPYC, Intel Xeon)."]}